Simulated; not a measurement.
{"formula": "C11H11F5O3S", "space_group": "P-1", "property": "spin–orbit splittings at the band edges", "method": {"name": "r²SCAN with spin–orbit coupling", "program": "dft", "known_error": "In our tests on 11 semiconductors with no atom heavier than tellurium, r²SCAN's split-off energies were typically 5% under the measured ones (in Carrier and Wei, arXiv:cond-mat/0403409), while its gaps are usually too narrow, and its spin splittings have had only one test against measurement (Sakano et al., arXiv:1205.3005)."}, "notes": ["The bands, and so the gap, were made self-consistent with spin–orbit coupling, with no atom moved.", "The crystal has an inversion, which with time reversal keeps every level twofold, so no band's spins are split.", "Coordinates of k are in the reciprocal axes of the conventional cell.", "The remaining notes are on the crystal's structure and ground state.", "In a crystal of molecules, the gap in r²SCAN+rVV10 was typically 35 to 45% narrower than by G₀W₀ in our tests."], "values": {"r²SCAN_gap_without_the_coupling_eV": 2.59, "r²SCAN_gap_with_the_coupling_eV": 2.59, "valence_top_at": "zone-boundary point k = (0, 0.5, 0)", "conduction_bottom_at": "Γ", "valence_spin_splitting_meV": 0, "valence_spin_splitting_coefficient_α_eV_Å": 0, "conduction_spin_splitting_meV": 0, "conduction_spin_splitting_coefficient_α_eV_Å": 0}, "structure": {"cell": {"a": 8.321, "b": 8.816, "c": 8.826, "alpha": 101.34, "beta": 111.59, "gamma": 95.76}, "sites": [["C", "2i", -0.0051, 0.0177, 0.254], ["C", "2i", 0.0265, 0.1459, 0.1978], ["C", "2i", 0.0968, 0.212, 0.6703], ["C", "2i", 0.1387, 0.07, 0.7129], ["C", "2i", 0.2055, 0.3095, 0.6299], ["C", "2i", 0.2046, 0.1782, 0.1938], ["C", "2i", 0.2994, 0.0327, 0.7126], ["C", "2i", 0.3631, 0.268, 0.6285], ["C", "2i", 0.3743, 0.6673, 0.4122], ["C", "2i", 0.4096, 0.1292, 0.6712], ["C", "2i", 0.3977, 0.3137, 0.1081], ["H", "2i", 0.0257, 0.7552, 0.3304], ["H", "2i", 0.1119, 0.965, 0.2834], ["H", "2i", 0.1704, 0.4172, 0.597], ["H", "2i", 0.2877, 0.6653, 0.2839], ["H", "2i", 0.3419, 0.9274, 0.7438], ["H", "2i", 0.32, 0.5735, 0.4529], ["H", "2i", 0.3916, 0.4014, 0.0362], ["H", "2i", 0.393, 0.7813, 0.4982], ["H", "2i", 0.4207, 0.2045, 0.0442], ["H", "2i", 0.5, 0.3574, 0.2344], ["H", "2i", 0.4691, 0.9056, 0.3273], ["O", "2i", 0.2276, 0.2881, 0.1162], ["O", "2i", 0.319, 0.1062, 0.2556], ["O", "2i", 0.4598, 0.367, 0.5832], ["S", "2i", 0.1297, 0.7288, 0.8702], ["F", "2i", 0.0159, 0.4294, 0.219], ["F", "2i", 0.1061, 0.7386, 0.0434], ["F", "2i", 0.1682, 0.7072, 0.7011], ["F", "2i", 0.2711, 0.618, 0.9306], ["F", "2i", 0.2909, 0.8751, 0.9628]], "relaxed_in": "r²SCAN+rVV10", "starting_structure": "a measured one from the Crystallography Open Database"}, "ground_state": {"method": "r²SCAN+rVV10", "program": "dft", "energy_above_hull_meV_per_atom": 351, "magnetic_order": "none"}, "notes_on_the_results": {"notes": ["Without the coupling, neither edge is a threefold level that lies clear of the other bands, so no split-off energy is given.", "The remaining notes are on the crystal's structure and ground state.", "Its volume ends 5% smaller than in the measured structure from which it began. The calculation leaves out thermal and zero-point expansion."]}, "run_times": {"this_property": ["r²SCAN single point, 2 runs (62 atoms): 11 s (18 k-points) and 41 s (96 k-points) on 16 vCPUs (Intel Xeon).", "r²SCAN single point with band energies, 2 runs (62 atoms, 18 k-points): 18 s (bands at 18 k-points) and 32 s (bands at 77 k-points) on 16 vCPUs (Intel Xeon).", "r²SCAN+SOC single point with band energies (62 atoms, 18 k-points, with a search for the band edges over many further k-points): 41 s on 16 vCPUs (Intel Xeon).", "Together these used 38 vCPU-minutes."]}}